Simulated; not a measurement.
{"formula": "WMoSe4", "space_group": "P-6m2", "property": "point defect", "of": {"defect": "Se vacancy", "site": ["Se", "2g", 0, 0, 0.3736]}, "method": {"name": "r²SCAN+rVV10 supercell at one k-point, searched from several starting structures in PBEsol, corrected for its size, and set against HSE06's band edges", "program": "VASP 6.6.1, with our DFT code for the band edges and the permittivity, and pydefect 0.10.1 for the correction", "known_error": "Seven anion vacancies' levels were 0.6 eV from measured ones on average; formation energies were 0.5 eV off for Schottky and Frenkel pairs, nearly all in halides, and a like calculation of neutral oxygen vacancies was 0.8 eV off."}, "caution": "Some of these results are doubtful; see the notes after them.", "values": {"host_band_gap_eV": 1.42, "stable_charges": [0, -1], "transition_levels": [{"charges": "0/-1", "above_valence_band_eV": 0.93, "below_conduction_band_eV": 0.49}], "formation_energy_with_fermi_level_at_valence_band_top_eV": {"0": 2.16, "-1": 3.09, "-2": 4.78}, "formation_energy_with_fermi_level_in_mid_gap_eV": 2.16, "growth_for_these_energies": {"favours_the_defect": "most", "chemical_potentials_from_elements_at_0_K_eV": {"Se": -0.93}, "in_equilibrium_with": ["elemental W", "solid MoSe₂ from the Materials Project"]}, "opposite_growth": {"chemical_potentials_from_elements_at_0_K_eV": {"Se": 0.0}, "in_equilibrium_with": ["elemental Se"], "adds_to_formation_energy_eV": 0.93}, "unpaired_electrons": {"0": 0, "-1": 1}, "capture_of_a_carrier": {"charge_before": -1, "captures": "hole", "zero_phonon_line_eV": 0.93, "relaxation_energy_eV": 0.07, "mean_phonon_energy_meV": null, "huang_rhys_factor": null, "classical_barrier_to_nonradiative_capture_eV": null, "emission_peak_if_radiative_eV": 0.85, "emission_width_at_300_K_eV": 0.15}}, "structure": {"cell": {"a": 3.302, "c": 13.122}, "sites": [["W", "1a", 0, 0, 0], ["Mo", "1d", "1/3", "2/3", 0.5], ["Se", "2g", 0, 0, 0.3736], ["Se", "2h", "1/3", "2/3", 0.1269]], "relaxed_in": "r²SCAN+rVV10", "starting_structure": "a calculated one from the Alexandria database"}, "ground_state": {"method": "r²SCAN+rVV10", "program": "our DFT code", "energy_above_hull_meV_per_atom": 1, "magnetic_order": "none"}, "notes_on_the_results": {"notes": ["Charges from +2 to −2 were calculated, in a supercell of 54 atoms whose images lie 9.9 Å apart. There, at one mean-value k-point, away from Γ, VASP relaxed ten defect structures with PBEsol, and then, with r²SCAN+rVV10, the best at each charge that the defect held. A relaxation stops, often at its first step in the second functional, once it is predicted to gain under 4 meV more in the first or 8 meV in the second, and that gain is counted. One that runs out of steps may have up to 50 meV left. The size correction (after Kumagai and Oba) uses a static permittivity of 6.6 to 15.5 by axis. Of two sites it is on the one that is lowest at a charge of +2, by 0.18 eV in PBEsol. Its other charges were started only there, and on another site its levels may differ.", "Aligned by the mean electrostatic potential, HSE06's valence-band top lies 0.20 eV below r²SCAN+rVV10's, and its conduction-band bottom 0.20 eV above r²SCAN+rVV10's, whose gap is 1.02 eV with the supercell's settings. These values leave out spin–orbit coupling, which narrows the ground state's gap by 0.06 eV. Unless it is said below, a deep level stays put while those edges move, so its depth changes by that edge's shift.", "At a charge of 0, its 3 nearest Mo (at first 2.53 Å away) move about 0.05 Å inwards. At a charge of −1, with one unpaired electron and 74% of the atoms' spin on two Mo, its 3 nearest Mo (at first 2.53 Å away) move by under 0.05 Å on average.", "These energies put the crystal 1 meV per atom above its competing phases of other formulas, which is within the functional's error, so it is taken as level with them, which narrows the chemical potentials' range or fixes them.", "At a charge of −1 the defect can capture a hole from the valence-band top, which frees 0.93 eV. The atoms then move, by 1.4 amu^½ Å in mass-weighted distance, and give 0.07 eV to phonons, so the emission peaks at 0.85 eV. They relax too little within the cell for the phonons' energy to be told from noise, but by a classical estimate the band is 0.15 eV wide at half its height at 300 K. As it came, that energy is 23 meV, for a Huang–Rhys factor of 3.2, which is only for information. The two states' parabolas cross 2.5 eV up, which is the classical barrier to capture without light. Any error in HSE06's gap passes into these energies. With so little relaxation the barrier can't be told from noise either. In our tests in GaN, this method's emission peaks were 0.15 to 0.9 eV too low.", "The remaining notes are on the crystal's structure and ground state.", "At its size, the gap in r²SCAN+rVV10 is typically 20 to 40% too narrow, by our tests, and can be under half the real one."]}, "run_times": {"this_property": ["Our DFT code, r²SCAN single point, 2 runs (6 atoms): 7 s (98 k-points) and 10 s (363 k-points) on 4 vCPUs (AMD EPYC).", "Our DFT code, r²SCAN single point with band energies, 3 runs (6 atoms): from 7 s (98 k-points, bands at 70 k-points) to 16 s (98 k-points, bands at 18 k-points) on 4 vCPUs, summing to 30 s.", "Our DFT code, HSE06 single point with band energies (6 atoms, 128 k-points, bands at 2 k-points): 35 s on 16 vCPUs (AMD EPYC).", "Our DFT code, r²SCAN DFPT Γ-point phonons, permittivity and Born charges with their ground state (6 atoms, 300 k-points, further k-points of its own for the field's response): 34 s on 16 vCPUs (AMD EPYC).", "pydefect, finite-size charge corrections, 11 runs: 2 to 3 s each on 4 vCPUs (AMD EPYC), summing to 31 s.", "Its runs, timed or not, include those on the perfect crystal, and any on an element, but not those behind its hull of competing phases."]}}